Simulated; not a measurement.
{"formula": "CaMnF5", "space_group": "C2/c", "property": "phonon spectrum", "method": {"name": "harmonic phonons by finite displacements in r²SCAN+U", "program": "Our DFT code for the forces and phonopy 4.13 for the interpolation, with our own scripts for the force constants and sums", "known_error": "In our tests of r²SCAN, 11 of 136 crystals with a measured structure had an imaginary mode, and in 7 crystals whose lowest mode was at 20i to 73i cm⁻¹, VASP's lay within 9 cm⁻¹ of it."}, "notes": ["The force constants are from frozen waves at 6 distinct wavevectors, on a superlattice that is at least 11 Å across.", "The LO–TO splitting is from Born charges and ε∞ found by perturbation theory in our DFT code with PBEsol+U, on the crystal as relaxed in PBEsol+U, with a U of 3.9 eV on Mn, so the longitudinal modes and the highest frequency are less sure than the rest.", "The optical frequencies at Γ are without the shift of the longitudinal modes.", "The zone's boundary is listed only where a wave doubles the cell.", "The dispersion's lines are in the reciprocal axes of the conventional cell, and run from Γ up to the wave that doubles the primitive cell. A point with * is interpolated, which is least sure for the lowest branches, and can make a real mode imaginary. At ζ = 0 the longitudinal modes have their shift for that direction.", "A negative frequency is an imaginary one.", "Wavevectors q are in the reciprocal axes of the conventional cell.", "The remaining notes are on the crystal's structure and ground state.", "In our tests on five chlorides and bromides, the gap in r²SCAN with a U was up to 1.5 eV too narrow. We have tested no fluoride, whose gap may be several eV too narrow.", "r²SCAN+U can choose the wrong magnetic order, or give one to a crystal that really has none."], "caution": "Some of these results are doubtful; see the notes after them.", "values": {"has_imaginary_modes": true, "most_imaginary_frequency_cm-1": -23, "most_imaginary_at": "q = (1/2, 1/2, 0)", "highest_frequency_cm-1": 722, "optical_frequencies_at_gamma_cm-1": [23, 37, 63, 102, 132, 137, 148, 162, 173, 179, 190, 191, 205, 211, 224, 225, 227, 234, 243, 243, 252, 268, 270, 289, 290, 297, 313, 317, 329, 384, 392, 432, 477, 489, 494, 592, 598, 602, 632], "highest_longitudinal_frequency_at_gamma_cm-1": 722, "frequencies_at_zone_boundary_cm-1": {"q = (1/2, 1/2, 0)": [-23, 72, 73, 79, 93, 106, 111, 121, 127, 139, 144, 151, 171, 174, 183, 185, 207, 212, 224, 225, 230, 231, 247, 255, 257, 263, 287, 287, 312, 320, 332, 337, 368, 387, 441, 484, 532, 541, 593, 603, 604, 671], "q = (1, 0, 0)": [33, 49, 56, 71, 96, 96, 99, 132, 134, 141, 158, 172, 178, 187, 189, 198, 206, 212, 218, 228, 229, 238, 242, 248, 251, 274, 289, 291, 303, 314, 329, 358, 390, 432, 458, 478, 492, 494, 597, 607, 625, 632], "q = (0, 0, 1/2)": [50, 50, 70, 70, 72, 72, 105, 105, 120, 120, 142, 142, 198, 198, 210, 210, 214, 214, 230, 230, 251, 251, 259, 259, 272, 272, 297, 297, 303, 303, 336, 336, 381, 381, 479, 479, 492, 492, 598, 598, 638, 638], "q = (1/2, 1/2, 1/2)": [56, 78, 80, 87, 90, 99, 106, 118, 120, 123, 147, 147, 179, 182, 190, 192, 203, 205, 220, 226, 232, 233, 255, 260, 264, 269, 296, 305, 308, 311, 323, 326, 349, 355, 472, 473, 541, 547, 595, 598, 632, 637], "q = (1, 0, 1/2)": [71, 71, 83, 83, 85, 85, 122, 122, 137, 137, 144, 144, 190, 190, 199, 199, 205, 205, 211, 211, 238, 238, 246, 246, 271, 271, 301, 301, 331, 331, 341, 341, 372, 372, 469, 469, 500, 500, 596, 596, 640, 640]}, "dispersion_cm-1": {"(ζ, 0, 0)": {"ζ = 0": [0, 0, 0, 23, 37, 63, 102, 132, 137, 148, 162, 175, 179, 190, 191, 205, 212, 224, 225, 227, 237, 243, 252, 268, 270, 271, 289, 290, 297, 313, 329, 336, 384, 392, 432, 477, 489, 494, 592, 598, 632, 722], "ζ = 1/2*": [20, 36, 43, 67, 70, 88, 100, 132, 137, 143, 143, 175, 180, 187, 193, 206, 212, 213, 227, 229, 233, 241, 246, 252, 256, 289, 290, 296, 305, 315, 328, 331, 388, 420, 433, 481, 494, 501, 591, 602, 609, 694], "ζ = 1": [33, 49, 56, 71, 96, 96, 99, 132, 134, 141, 158, 172, 178, 187, 189, 198, 206, 212, 218, 228, 229, 238, 242, 248, 251, 274, 289, 291, 303, 314, 329, 358, 390, 432, 458, 478, 492, 494, 597, 607, 625, 632]}, "(0, ζ, 0)": {"ζ = 0": [0, 0, 0, 23, 37, 63, 102, 133, 137, 148, 162, 173, 179, 190, 205, 208, 211, 224, 225, 227, 234, 243, 243, 252, 268, 270, 289, 297, 313, 317, 329, 340, 385, 392, 432, 477, 494, 590, 592, 598, 602, 637], "ζ = 1/2*": [30, 67, 74, 76, 85, 104, 119, 120, 127, 138, 148, 155, 168, 177, 181, 184, 208, 222, 224, 229, 229, 232, 246, 255, 258, 260, 261, 267, 314, 326, 337, 343, 365, 406, 440, 472, 531, 575, 590, 609, 615, 626], "ζ = 1": [33, 49, 56, 71, 96, 96, 99, 132, 134, 141, 158, 172, 178, 187, 189, 198, 206, 212, 218, 228, 229, 238, 242, 248, 251, 274, 289, 291, 303, 314, 329, 358, 390, 432, 458, 478, 492, 494, 597, 607, 625, 632]}, "(0, 0, ζ)": {"ζ = 0": [0, 0, 0, 23, 37, 63, 102, 132, 148, 148, 162, 174, 179, 190, 191, 205, 212, 224, 225, 227, 235, 243, 252, 263, 268, 270, 290, 297, 313, 314, 329, 347, 384, 392, 477, 482, 489, 494, 592, 598, 632, 642], "ζ = 1/4*": [36, 38, 46, 47, 56, 68, 96, 123, 125, 139, 149, 168, 189, 194, 199, 207, 215, 220, 223, 234, 237, 250, 253, 267, 268, 274, 287, 296, 309, 311, 331, 343, 382, 388, 478, 481, 490, 494, 595, 599, 634, 641], "ζ = 1/2": [50, 50, 70, 70, 72, 72, 105, 105, 120, 120, 142, 142, 198, 198, 210, 210, 214, 214, 230, 230, 251, 251, 259, 259, 272, 272, 297, 297, 303, 303, 336, 336, 381, 381, 479, 479, 492, 492, 598, 598, 638, 638]}}, "density_of_states": {"bin_width_cm-1": 40, "percent_of_modes": [1, 8, 9, 9, 9, 15, 10, 9, 7, 3, 1, 4, 3, 3, 4, 4, 2, 0], "percent_imaginary": 0.1}, "mean_frequency_cm-1": null, "zero_point_energy_meV_per_atom": null, "vibrational_entropy_J_per_K_mol_atoms": null, "isochoric_heat_capacity_J_per_K_mol_atoms": null}, "structure": {"cell": {"a": 9.008, "b": 6.377, "c": 7.875, "beta": 116.19}, "sites": [["Ca", "4e", 0, 0.4552, 0.25], ["Mn", "4a", 0, 0, 0], ["F", "4e", 0, 0.0947, 0.25], ["F", "8f", 0.0106, 0.2971, 0.9681], ["F", "8f", 0.2253, 0.0166, 0.6168]], "relaxed_in": "r²SCAN+U (U = 1.7 eV on Mn)", "starting_structure": "a calculated one from the Materials Project"}, "ground_state": {"method": "r²SCAN+U", "program": "our DFT code", "energy_above_hull_meV_per_atom": 0, "magnetic_order": "antiferromagnetic"}, "notes_on_the_results": {"notes": ["There are imaginary modes at 1 of the 6 wavevectors that were calculated. The lowest calculated mode is 23i cm⁻¹ at q = (1/2, 1/2, 0). It has 100% of its kinetic energy on F. F moves furthest. So the crystal would probably distort at 0 K, unless zero-point motion prevents it. Heat can make such a structure stable, which harmonic phonons can't show.", "The sums over the modes don't count as values, since they need every mode to be real. With every imaginary mode, which is 0.1% of all, taken as a real one of the same size, the sums over the zone give a mean frequency of 272 cm⁻¹, a zero-point energy of 50.6 meV per atom, and at 298 K an entropy of 25.5 and a heat capacity of 21.1 J/(K·mol of atoms).", "The forces are those of its calculated antiferromagnetic order at 0 K."]}, "run_times": {"this_property": ["Our DFT code, r²SCAN+U single point, 107 runs (spin-polarised): from 17 s (14 atoms, 128 k-points) to 52 s (28 atoms, 64 k-points) on 16 vCPUs (AMD EPYC), summing to 63 min.", "Our DFT code, PBEsol+U single point, 4 runs (14 atoms, spin-polarised): from 12 s (36 k-points, light settings) to 18 s (48 k-points) on 4 vCPUs (Intel Xeon), summing to 57 s.", "Our DFT code, PBEsol+U single point (14 atoms, 192 k-points, spin-polarised): 17 s on 16 vCPUs (AMD EPYC).", "Our DFT code, PBEsol+U search for the lowest filling of the orbitals, 2 runs (14 atoms, 15 k-points, spin-polarised, light settings): 8 s each on 4 vCPUs (Intel Xeon).", "Our DFT code, PBEsol+U relaxation (14 atoms, 48 k-points, spin-polarised, 6 steps): 13 s on 16 vCPUs (AMD EPYC).", "Our DFT code, PBEsol+U single point with band energies, 3 runs (14 atoms, 192 k-points, spin-polarised): from 19 s (bands at 88 k-points) to 28 s (bands at 184 k-points) on 16 vCPUs (AMD EPYC), summing to 69 s.", "Our DFT code, PBEsol+U DFPT permittivity and Born charges with their ground state (14 atoms, 75 k-points, 144-point k-mesh for the field's response in a reduced basis, 600-point k-mesh for the sum of the electric susceptibility, spin-polarised): 3.4 min on 16 vCPUs (AMD EPYC).", "phonopy, phonon spectrum and thermal properties from given force constants (14 atoms): 8 s on 4 vCPUs (AMD EPYC).", "phonopy, phonon density of states from given force constants (14 atoms): 3 s on 4 vCPUs (AMD EPYC).", "phonopy, phonon dispersion from given force constants (14 atoms): 2 s on 4 vCPUs (AMD EPYC).", "Together these used 18 vCPU-hours."]}}